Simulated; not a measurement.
{"title": "A matched pair for the selective deposition of TaN: Ta(NMe₂)₅, with no inhibitor, on oxidised Ru and on SiO₂", "precursor": "Ta(NMe₂)₅ [pentakis(dimethylamido)tantalum]", "series": ["Selective deposition: Ta(NMe₂)₅ [pentakis(dimethylamido)tantalum], with no inhibitor, on two surfaces. The first is each member in turn, and the second is amorphous SiO₂ with 4.1 OH per nm²", "Selective deposition: each precursor, with no inhibitor, on two surfaces. The first is a disordered RuO₂ layer on Ru(0001), with 3.8 OH per nm² (a model of ruthenium's native oxide), and the second is amorphous SiO₂ with 4.1 OH per nm²"], "method": "Plane-wave PAW DFT, on periodic slabs. Learned potentials quenched any glass and proposed the poses and paths, and r²SCAN+rVV10 refined the lowest, so it gives the structures, bond lengths and charges. The other functionals' energies are single points on those structures, with hybrids only where the slab has a gap. A lower pose or path may exist, and only a few sorts of first reaction were searched.", "known_errors": "Such calculations failed our test of whether they predict a measured selectivity. A kinetic rule, which we fixed beforehand, turned their energies into a call of growth on one surface, on the other, or with no selectivity. It was right for 22 of 50 published cases (44%), where always saying “no selectivity” is right for 25. Of the 25 selective cases it got 6 and had 3 backwards, and it called 9 of the other 25 selective. Where all the functionals agreed it was right for 19 of 38. On 24 further cases it got 11, as does that same guess. This tests the slabs, the energies and that rule together, and says nothing of any one energy's accuracy. The simpler comparisons of rates that are given here weren't tested themselves, and neither they nor the methods' agreement should be read as a forecast of whether or where a film grows. Each surface is one small, ideal patch, which is taken to stay as it is. A rate is that of the most reactive site that was found, however scarce, so a face with few such sites can seem as reactive as one with many. Steps, grain boundaries, dirt, later reactions, the precursor's decomposition in the gas and the growth of nuclei are left out, so a ratio of first steps' rates isn't a film's selectivity. This method's transition states missed our check against measurements: r²SCAN+rVV10 put 18 of 19, mostly of small molecules on silicon and metals, lower against the gas than experiments do, and was off by 0.38 eV on average (76% of their mean size, or 3.7 decades in a rate at 250 °C), and rev-vdW-DF2 by 0.30 eV (59%). A second check judged r²SCAN+rVV10's mean errors by pass marks that we fixed beforehand. Its measurements are mostly of small molecules, and its desorptions mostly of weakly bound ones, near 200 K. The 55 free-energy barriers to desorption from metals were 22% off, mostly too high, which passes, but is no better than guessing one value for all (rev-vdW-DF2 was 30% off, mostly too low, and misses). Without Au and Ag r²SCAN+rVV10's error is 32%, which would miss. The 31 on bare oxides and graphite were 18% off, which passes (rev-vdW-DF2 was 29% off, and misses). The 20 prefactors of desorption were 1.5 decades off, mostly too high, which only just passes, but is no better than guessing one value for all. The 16 free-energy barriers to a first reaction on metals were 26% off, mostly too low, which misses (rev-vdW-DF2 was 26% off, mostly too low, and misses). The 14 free-energy barriers to a layer's decomposition on metals were 51% off, mostly too high, which misses, and is no better than guessing one value for all (rev-vdW-DF2 was 50% off, and misses). The worst was four times too high, in a perfect layer that left its fragments no free site, and 3 more layers gave no value. The 10 chances that a precursor reacts at a collision were 4.2 decades off, too high in 8, which misses, and is no better than guessing one value for all (rev-vdW-DF2 was 4.0 decades off, too high in 8, and misses). About half of those references are our estimates from the dose that saturates a face, whereas the calculation is for its best site. The 12 chances that H₂ or CH₄ reacts at a collision with a metal were 1.6 decades off, too high in 12, which passes (rev-vdW-DF2 was 1.0 decades off, too high in 10, and passes). The 43 full layers' densities were 27% off, which misses. On metals the outcome was right for 42 of 43 molecules that react on heating, and 18 of 27 that leave whole, which misses. Another 5 of its slowest cases hadn't ended. No rate was checked for a precursor of Mo, Ru or Hf, on a native oxide, or for any precursor on a layer. The SiO₂ slab isn't in its lowest form. The values here count from the slab as it was prepared, unless they say otherwise.", "definitions": "Energies are electronic ones, in eV, with no zero-point term. A binding energy, a top and a reaction energy count from the surface and the molecule apart, and are negative where they lie lower. A reaction's top is its highest saddle, or what stands in for one, and its products may lie higher still. Its barrier is that top above the whole molecule's bound state, as it's given. No barrier was searched between that state and the gas or a path's start, so the desorption barrier is taken as the binding's size. A reaction's values are those of the site where its path was followed, and its product may lie lower at another. A table of the fastest reaction's rates takes each method's own fastest at each temperature. A star marks what is bound to the surface, and ·H a molecule or ligand that has taken up a hydrogen.", "rates": {"about": "Rates are by transition-state theory, from each named method's energies on r²SCAN+rVV10's structures, with a value for each temperature. The spread is the range of the methods' logarithms. rev-vdW-DF2 and optB88-vdW are close kin, so their agreement shows little. Gases are ideal, with their translation, rigid rotation, symmetry number and spin. Calculated vibrations are r²SCAN+rVV10's harmonic ones, of the whole molecule and of the surface's light atoms that it engages. A small imaginary one counts as real, and any under 50 cm⁻¹ is raised to that. Estimated vibrations come from a rule of ours, which turns a gas's rigid motions into soft vibrations and is fitted to calculated ones, so their prefactors are only typical ones. On 919 calculated states, most of them outside that fit, it misses the free energy's thermal part by 12% on average (about 13-fold in a rate at 280 °C), and by far more with bulky ligands, so it's shifted to match a like calculated state where there is one. Every site is taken to cover 0.2 nm², to match the calculated one, to ignore its neighbours and to trap each molecule that strikes it while it's empty. Desorption follows from that by detailed balance. “At once” marks a constant over kT/h, about 10¹³ s⁻¹, where this theory fails and no spread is given. A reaction's rate is how fast an unreacted site is converted for good, if that were its only reaction. A product can fall back until its by-product leaves, or until a further step uses it up, which is assumed to take a second. Only the time that a site spends unreacted is counted, so a rate can exceed that step's. The rate includes the wait for a molecule, so it can't exceed the collisions, and methods that all reach that limit may still differ on the barrier. Tunnelling, other conformers and a weakly bound molecule's free gliding are left out, so the spread isn't the whole error. These are single steps on an ideal face, and not rates of growth.", "celsius": [150, 250, 350], "pressures_Pa": {"precursor": 10}}, "surfaces": {"oxidised Ru": {"is": "a disordered RuO₂ layer on Ru(0001), with 3.8 OH per nm² (a model of ruthenium's native oxide)", "note": "This is one patch of 1.6 nm², whose sites differ from each other and from other patches', and it has many forms of much the same energy. Its thickness and oxygen content were set, and not calculated. In r²SCAN+rVV10 some of its Ru have weak moments, which weren't checked against a measurement.", "work_function_eV": {"r²SCAN+rVV10": 5.54}}, "SiO₂": {"is": "amorphous SiO₂ with 4.1 OH per nm²", "note": "This is one patch of 1.5 nm² of one glass, whose sites differ from each other and from other patches'. It has strained small rings, and hollows about 5 Å deep.", "slab's_band_edges_from_the_vacuum_eV": {"r²SCAN+rVV10": {"highest_filled": -8.15, "lowest_empty": -1.93}, "HSE06-D3(BJ)": {"highest_filled": -9.09, "lowest_empty": -1.75}}}}, "precursor_on_the_clean_surfaces": {"oxidised Ru": {"cell": "1.57 nm², 132 atoms before the gas, 1×1 k-points and 540 eV", "whole_molecule": {"held_by": "1 bond between its Ta and the face's O, 1 bond between its N and the face's Ru and 1 hydrogen bond between its N and the face's H", "shortest_distances_Å": {"its Ta to the face's O": 2.1, "its N to the face's Ru": 2.08, "its N to the face's H": 1.73}, "its_most_stretched_bond": "Ta–N, by 19%", "bader_charge_of_the_bound_molecule_e": 0.55, "binding_energy_eV": {"r²SCAN+rVV10": -2.51, "rev-vdW-DF2": -2.03, "optB88-vdW": -2.47, "spread": "0.48 eV (19%)"}, "vibrations": "calculated", "desorption": {"log10_prefactor_per_second_at_250_C": 21.3, "log10_rate_constant_per_second": {"r²SCAN+rVV10": [-6.9, -1.5, 2.2], "rev-vdW-DF2": [-1.1, 3.2, 6.1], "optB88-vdW": [-6.4, -1.1, 2.5], "spread": [5.8, 4.7, 3.9]}}}, "fastest_reaction_by_r²SCAN+rVV10_at_250_C": {"equation": "O–H* + Ta(NMe₂)₅ → O–Ta(NMe₂)₄* + HNMe₂", "sort": "exchange of its NMe₂ with the face's O–H", "lengths_at_its_top_Å": {"O–H, parting": 1.12, "H–N, forming": 1.39, "Ta–O, forming": 2.07}, "barrier_eV": {"r²SCAN+rVV10": 0.04, "rev-vdW-DF2": 0.04, "optB88-vdW": 0.05, "spread": "0.01 eV"}, "top_eV": {"r²SCAN+rVV10": -2.47, "rev-vdW-DF2": -1.98, "optB88-vdW": -2.42, "spread": "0.49 eV (20%)"}, "reaction_energy_with_the_by_product_in_the_gas_eV": {"r²SCAN+rVV10": -2.43, "rev-vdW-DF2": -1.74, "optB88-vdW": -2.11, "spread": "0.69 eV (28%)"}, "the_same_with_the_product_settled_to_a_lower_form_which_the_rates_do_not_use_eV": {"r²SCAN+rVV10": -2.76, "rev-vdW-DF2": -2.26, "optB88-vdW": -2.55, "spread": "0.50 eV (18%)"}, "vibrations": "calculated"}, "log10_rate_of_the_fastest_reaction_per_site_per_second": {"r²SCAN+rVV10": [4.1, 4.1, 4.0], "rev-vdW-DF2": [4.1, 4.1, 4.0], "optB88-vdW": [4.1, 4.1, 4.0], "spread": [0.0, 0.0, 0.0]}, "other_reactions": [{"equation": "Ta(NMe₂)₅ → C₁₀H₂₉N₅Ta* + H*, by C–H scission", "r²SCAN+rVV10": {"top_eV": -1.78, "reaction_energy_eV": -1.88}, "notes_on_the_results": {"doubts": ["At 250 °C its product mostly falls back."]}}]}, "SiO₂": {"cell": "1.45 nm², 101 atoms before the gas, 1×1 k-points and 540 eV", "whole_molecule": {"held_by": "2 hydrogen bonds between its N and the face's H", "shortest_distances_Å": {"its N to the face's H": 1.66}, "its_most_stretched_bond": "Ta–N, by 6%", "bader_charge_of_the_bound_molecule_e": 0.17, "binding_energy_eV": {"r²SCAN+rVV10": -1.24, "rev-vdW-DF2": -1.12, "optB88-vdW": -1.49, "HSE06-D3(BJ)": -1.28, "ωB97M-V": -1.2, "spread": "0.37 eV (30%)"}, "vibrations": "calculated", "desorption": {"log10_prefactor_per_second_at_250_C": 19.8, "log10_rate_constant_per_second": {"r²SCAN+rVV10": [5.8, 8.5, 10.3], "rev-vdW-DF2": [7.3, 9.7, 11.3], "optB88-vdW": [2.9, 6.1, 8.3], "HSE06-D3(BJ)": [5.3, 8.1, 10.0], "ωB97M-V": [6.3, 8.9, 10.6], "spread": [4.4, 3.6, 3.0]}}}, "fastest_reaction_by_r²SCAN+rVV10_at_250_C": {"equation": "O–H* + Ta(NMe₂)₅ → O–Ta(NMe₂)₄* + HNMe₂", "doubts": ["Some of these results are doubtful; see the notes after them."], "sort": "exchange of its NMe₂ with the face's O–H", "lengths_at_its_top_Å": {"O–H, parting": 1.13, "H–N, forming": 1.36, "Ta–O, forming": 3.22}, "barrier_eV": {"r²SCAN+rVV10": 0.02, "rev-vdW-DF2": 0.03, "optB88-vdW": 0.03, "HSE06-D3(BJ)": 0.04, "ωB97M-V": 0.05, "spread": "0.03 eV"}, "top_eV": {"r²SCAN+rVV10": -1.22, "rev-vdW-DF2": -1.09, "optB88-vdW": -1.46, "HSE06-D3(BJ)": -1.24, "ωB97M-V": -1.15, "spread": "0.37 eV (30%)"}, "reaction_energy_with_the_by_product_in_the_gas_eV": {"r²SCAN+rVV10": -1.57, "rev-vdW-DF2": -1.45, "optB88-vdW": -1.75, "HSE06-D3(BJ)": -1.73, "ωB97M-V": -1.64, "spread": "0.30 eV (19%)"}, "vibrations": "calculated", "log10_prefactor_per_second_at_250_C": 12.9, "notes_on_the_results": {"doubts": ["Another proposed path, which might be lower, came to nothing in DFT."]}}, "log10_rate_of_the_fastest_reaction_per_site_per_second": {"r²SCAN+rVV10": [4.1, 4.1, 4.0], "rev-vdW-DF2": [4.1, 4.1, 4.0], "optB88-vdW": [4.1, 4.1, 4.0], "HSE06-D3(BJ)": [4.1, 4.1, 4.0], "ωB97M-V": [4.1, 4.1, 4.0], "spread": [0.0, 0.0, 0.0]}}}, "comparison": {"about": "These are calculated steps on ideal slabs, and no forecast of whether or where a film grows, even where the methods agree. A rule that we built on such steps called 22 of 50 published cases of selective deposition rightly (44%), where always saying “no selectivity” gets 25. What follows comes from the same states as the rates above. The precursor's uptake is how often an empty site gains it for at least a second. Where the bound molecule stays that long, every collision is assumed to count, less any that a calculated saddle before that state turns back. Otherwise it's the collisions times the chance of its likeliest reaction that leaves its central atom there. It has a range where a product can fall back or carry that atom off, or where the whole molecule, if it ignored its neighbours, would fill most sites but leaves within a second, as the further step that uses that state up takes a second or no time. Where r²SCAN+rVV10 has a by-product leave within that second, its calculated exit is the further step, and gives no range.", "log10_of_the_precursor's_uptake_on_oxidised Ru_over_that_on_SiO₂": {"r²SCAN+rVV10": [0.0, 0.0, 0.0], "rev-vdW-DF2": [0.0, 0.0, 0.0], "optB88-vdW": [0.0, 0.0, 0.0], "spread": [0.0, 0.0, 0.0]}, "at_250_C": "By r²SCAN+rVV10, on oxidised Ru the precursor binds by 2.5 eV and stays, and is assumed to be taken up at every collision, which is an upper limit, as any barrier on its way in is left out. On SiO₂ the precursor is taken up by reacting (O–H* + Ta(NMe₂)₅ → O–Ta(NMe₂)₄* + HNMe₂), at about 10^4 s⁻¹. Its calculated uptake is within tenfold on the two by all 3 methods. It's over 1 s⁻¹ on both by all 3 methods."}, "run_times": {"about": "Measured hours of all the calculations that this pair draws on, most of which other records share. A card is a GPU.", "programs": ["dft", "dft", "PET-MAD-S 1.6.0", "PET-OMat-S 1.0.0", "dft-python", "simple-dftd3 1.7"], "r²SCAN+rVV10": {"core_hours": 2863.57, "card_hours": 0.2}, "rev-vdW-DF2": {"core_hours": 54.42}, "optB88-vdW": {"core_hours": 63.73}, "HSE06-D3(BJ)": {"core_hours": 6.73}, "ωB97M-V": {"core_hours": 11.7, "card_hours": 0.01}, "searches, and other runs": {"core_hours": 1400.11, "card_hours": 0.06}}}